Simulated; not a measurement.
{"material": "amorphous Al₀.₈Mg₀.₂O₁.₄ on 4H-SiC", "family": "amorphous insulators on GaN and silicon carbide", "design": {"channel": "4H-SiC", "host": "Al", "guest": "Mg", "share": 0.2, "nitrogen": 0}, "what": "one periodic stack of amorphous Al₀.₈Mg₀.₂O₁.₄ and 4H-SiC(0001), with two interfaces", "formula": "Al40Mg10C120H24O82Si120", "method": "Quenched from the melt with the learned potential PET-MAD, and partly relaxed in r²SCAN with the channel's inner planes held. The barriers use this stack's line-up, HSE06 edges for the channel, and dielectric-dependent PBE0 edges for the vibrating glass. The channel is two mirrored halves, whose backs are capped with hydrogen and face each other across a gap.", "check_against_measurements": {"summary": "Barriers for holes were compared with 18 photoemission values from three groups, mostly of simple oxides on GaN. A change of insulator within one group's values was 0.63 eV off, against 1.03 eV for predicting no change, but among the metal oxides alone it was hardly better than predicting no change. Barriers for electrons failed the same check (1.6 eV off, no better than no change), and oxynitrides, the interface's own dipole and the other properties are unchecked.", "properties": {"barrier for holes": {"bar": "missed, with an error in a change of 0.63 eV, where 0.5 was allowed and predicting no change gives 1.03", "least_change_taken_as_resolved": "0.65 eV"}}, "failed": {"barrier for electrons": "an error in a change of 1.63 eV, against a bar of 0.50 and 1.60 for predicting no change"}}, "known_limit": "Against 12 measured cases on GaN and SiC, ten of this method's conduction edges were within about 0.8 eV, as often high as low. MgO's was about 3 eV too low, and that of an oxide of Al and Ti 1.5 eV too high. So a change in the barrier for electrons between insulators was no better than predicting none.", "caveats": ["By our own rule, a cell is partly crystallised if its cations' strongest Bragg peak is over half a perfect crystal's. Glassy ones have 0.15 to 0.4 of it, and some lie between.", "The hybrid's gaps of these glasses can miss those of real films by about 2 eV either way. Silica's is 9.9 eV against a measured 8.9 (Afanas'ev and Stesmans, 2000), and MgO's barriers on GaN are 2.3 eV for holes and 0.1 for electrons, against a measured 1.2 and 2.8 (Supardan and colleagues, 2019)."], "against_photoemission": "This very pair wasn't compared. In the check's Al₂O₃ on 4H-SiC, the insulator's conduction edge over the channel's valence edge is 0.82 eV below one group's measured value, and the barrier for holes is 0.71 eV above one group's measured value. This design may miss by another amount.", "quench_ps": 13.8, "partly_crystallised": false, "strongest_bragg_peak_of_the_cations": 0.224, "barriers_ev": {"electrons": 1.301, "holes": 2.544}, "r2scan_gap_at_one_k_point_ev": 2.513, "largest_force_left_ev_angstrom": 0.107, "structure_from_learned_potential": {"lattice_angstrom": [[9.228, 5.328, 0.0], [-9.228, 5.328, 0.0], [0.0, 0.0, 44.752]], "sites_fractional": [["Si", 0.0004, 0.5078, 0.6118], ["Si", 0.1719, 0.8416, 0.6143], ["Si", 0.9964, 0.0043, 0.6132], ["Si", 0.1595, 0.3348, 0.6121], ["Si", 0.3323, 0.6699, 0.6115], ["Si", 0.3347, 0.1762, 0.6139], ["Si", 0.4986, 0.508, 0.6121], ["Si", 0.6656, 0.8379, 0.6118], ["Si", 0.4991, 0.0045, 0.6127], ["Si", 0.6635, 0.3406, 0.6141], ["Si", 0.8321, 0.6726, 0.6127], ["Si", 0.83, 0.1726, 0.6116], ["C", 0.1686, 0.6746, 0.5984], ["C", 0.3345, 0.0079, 0.5994], ["C", 0.165, 0.1692, 0.5991], ["C", 0.3294, 0.5018, 0.5985], ["C", 0.4994, 0.8378, 0.5982], ["C", 0.499, 0.3401, 0.5989], ["C", 0.666, 0.6721, 0.5979], ["C", 0.8316, 0.0043, 0.5983], ["C", 0.6633, 0.1726, 0.5992], ["C", 0.8305, 0.5042, 0.599], ["C", 0.0022, 0.8386, 0.6001], ["C", 0.9968, 0.338, 0.5978], ["Si", 0.1672, 0.6685, 0.5562], ["Si", 0.3334, 0.0014, 0.5566], ["Si", 0.1665, 0.1667, 0.5565], ["Si", 0.3325, 0.5, 0.5561], ["Si", 0.5, 0.8342, 0.556], ["Si", 0.4998, 0.3343, 0.5564], ["Si", 0.6665, 0.6674, 0.5559], ["Si", 0.8332, 0.0005, 0.5561], ["Si", 0.6658, 0.168, 0.5564], ["Si", 0.8322, 0.5003, 0.5565], ["Si", 0.0008, 0.8343, 0.5568], ["Si", 0.9995, 0.334, 0.5559], ["C", 0.1667, 0.5, 0.5422], ["C", 0.3333, 0.8333, 0.5422], ["C", 0.1667, 1.0, 0.5422], ["C", 0.3333, 0.3333, 0.5422], ["C", 0.5, 0.6667, 0.5422], ["C", 0.5, 0.1667, 0.5422], ["C", 0.6667, 0.5, 0.5422], ["C", 0.8333, 0.8333, 0.5422], ["C", 0.6667, 1.0, 0.5422], ["C", 0.8333, 0.3333, 0.5422], ["C", 0.0, 0.6667, 0.5422], ["C", 0.0, 0.1667, 0.5422], ["Si", 0.1667, 0.5, 0.4998], ["Si", 0.3333, 0.8333, 0.4998], ["Si", 0.1667, 1.0, 0.4998], ["Si", 0.3333, 0.3333, 0.4998], ["Si", 0.5, 0.6667, 0.4998], ["Si", 0.5, 0.1667, 0.4998], ["Si", 0.6667, 0.5, 0.4998], ["Si", 0.8333, 0.8333, 0.4998], ["Si", 0.6667, 1.0, 0.4998], ["Si", 0.8333, 0.3333, 0.4998], ["Si", 0.0, 0.6667, 0.4998], ["Si", 0.0, 0.1667, 0.4998], ["C", 0.1667, 0.6667, 0.4857], ["C", 0.3333, 0.0, 0.4857], ["C", 0.1667, 0.1667, 0.4857], ["C", 0.3333, 0.5, 0.4857], ["C", 0.5, 0.8333, 0.4857], ["C", 0.5, 0.3333, 0.4857], ["C", 0.6667, 0.6667, 0.4857], ["C", 0.8333, 0.0, 0.4857], ["C", 0.6667, 0.1667, 0.4857], ["C", 0.8333, 0.5, 0.4857], ["C", 0.0, 0.8333, 0.4857], ["C", 0.0, 0.3333, 0.4857], ["Si", 0.1667, 0.6667, 0.4436], ["Si", 0.3333, 0.0, 0.4436], ["Si", 0.1667, 0.1667, 0.4436], ["Si", 0.3333, 0.5, 0.4436], ["Si", 0.5, 0.8333, 0.4436], ["Si", 0.5, 0.3333, 0.4436], ["Si", 0.6667, 0.6667, 0.4436], ["Si", 0.8333, 0.0, 0.4436], ["Si", 0.6667, 0.1667, 0.4436], ["Si", 0.8333, 0.5, 0.4436], ["Si", 0.0, 0.8333, 0.4436], ["Si", 0.0, 0.3333, 0.4436], ["C", 1.0, 0.5, 0.4296], ["C", 0.1667, 0.8333, 0.4296], ["C", 0.0, 0.0, 0.4296], ["C", 0.1667, 0.3333, 0.4296], ["C", 0.3333, 0.6667, 0.4296], ["C", 0.3333, 0.1667, 0.4296], ["C", 0.5, 0.5, 0.4296], ["C", 0.6667, 0.8333, 0.4296], ["C", 0.5, 1.0, 0.4296], ["C", 0.6667, 0.3333, 0.4296], ["C", 0.8333, 0.6667, 0.4296], ["C", 0.8333, 0.1667, 0.4296], ["Si", 1.0, 0.5, 0.3873], ["Si", 0.1667, 0.8333, 0.3873], ["Si", 0.0, 0.0, 0.3873], ["Si", 0.1667, 0.3333, 0.3873], ["Si", 0.3333, 0.6667, 0.3873], ["Si", 0.3333, 0.1667, 0.3873], ["Si", 0.5, 0.5, 0.3873], ["Si", 0.6667, 0.8333, 0.3873], ["Si", 0.5, 1.0, 0.3873], ["Si", 0.6667, 0.3333, 0.3873], ["Si", 0.8333, 0.6667, 0.3873], ["Si", 0.8333, 0.1667, 0.3873], ["C", 0.1667, 0.6667, 0.3732], ["C", 0.3333, 0.0, 0.3732], ["C", 0.1667, 0.1667, 0.3732], ["C", 0.3333, 0.5, 0.3732], ["C", 0.5, 0.8333, 0.3732], ["C", 0.5, 0.3333, 0.3732], ["C", 0.6667, 0.6667, 0.3732], ["C", 0.8333, 0.0, 0.3732], ["C", 0.6667, 0.1667, 0.3732], ["C", 0.8333, 0.5, 0.3732], ["C", 0.0, 0.8333, 0.3732], ["C", 0.0, 0.3333, 0.3732], ["H", 0.1667, 0.6667, 0.3493], ["H", 0.3333, 0.0, 0.3493], ["H", 0.1667, 0.1667, 0.3493], ["H", 0.3333, 0.5, 0.3493], ["H", 0.5, 0.8333, 0.3493], ["H", 0.5, 0.3333, 0.3493], ["H", 0.6667, 0.6667, 0.3493], ["H", 0.8333, 0.0, 0.3493], ["H", 0.6667, 0.1667, 0.3493], ["H", 0.8333, 0.5, 0.3493], ["H", 0.0, 0.8333, 0.3493], ["H", 0.0, 0.3333, 0.3493], ["Si", 0.0018, 0.4981, 0.9989], ["Si", 0.1703, 0.8331, 0.0001], ["Si", 0.0046, 1.0, 0.9981], ["Si", 0.1687, 0.3309, 0.9999], ["Si", 0.3353, 0.666, 0.0007], ["Si", 0.3387, 0.1658, 0.0014], ["Si", 0.4987, 0.4943, 0.0015], ["Si", 0.6671, 0.827, 0.0013], ["Si", 0.5029, 0.9988, 0.002], ["Si", 0.6744, 0.3333, 0.997], ["Si", 0.8327, 0.6644, 0.9994], ["Si", 0.8396, 0.1672, 0.0003], ["C", 0.1679, 0.665, 0.0135], ["C", 0.3368, 0.9992, 0.0151], ["C", 0.1695, 0.1651, 0.0137], ["C", 0.3334, 0.4981, 0.0141], ["C", 0.503, 0.8322, 0.0146], ["C", 0.5061, 0.3316, 0.0137], ["C", 0.6667, 0.6627, 0.0147], ["C", 0.8356, 0.997, 0.0128], ["C", 0.6709, 0.1665, 0.0131], ["C", 0.836, 0.4997, 0.013], ["C", 0.001, 0.8323, 0.0126], ["C", 0.0038, 0.3333, 0.0144], ["Si", 0.1663, 0.666, 0.0561], ["Si", 0.3338, 0.9999, 0.0569], ["Si", 0.1667, 0.1662, 0.0562], ["Si", 0.3327, 0.4994, 0.0565], ["Si", 0.5004, 0.8331, 0.0569], ["Si", 0.5018, 0.3331, 0.0562], ["Si", 0.6668, 0.6659, 0.0567], ["Si", 0.834, 0.9996, 0.056], ["Si", 0.6676, 0.1674, 0.056], ["Si", 0.8335, 0.4998, 0.0557], ["Si", 1.0, 0.8333, 0.0557], ["Si", 0.0008, 0.3337, 0.0563], ["C", 0.1667, 0.5, 0.0702], ["C", 0.3333, 0.8333, 0.0702], ["C", 0.1667, 1.0, 0.0702], ["C", 0.3333, 0.3333, 0.0702], ["C", 0.5, 0.6667, 0.0702], ["C", 0.5, 0.1667, 0.0702], ["C", 0.6667, 0.5, 0.0702], ["C", 0.8333, 0.8333, 0.0702], ["C", 0.6667, 1.0, 0.0702], ["C", 0.8333, 0.3333, 0.0702], ["C", 0.0, 0.6667, 0.0702], ["C", 0.0, 0.1667, 0.0702], ["Si", 0.1667, 0.5, 0.1125], ["Si", 0.3333, 0.8333, 0.1125], ["Si", 0.1667, 1.0, 0.1125], ["Si", 0.3333, 0.3333, 0.1125], ["Si", 0.5, 0.6667, 0.1125], ["Si", 0.5, 0.1667, 0.1125], ["Si", 0.6667, 0.5, 0.1125], ["Si", 0.8333, 0.8333, 0.1125], ["Si", 0.6667, 1.0, 0.1125], ["Si", 0.8333, 0.3333, 0.1125], ["Si", 0.0, 0.6667, 0.1125], ["Si", 0.0, 0.1667, 0.1125], ["C", 0.1667, 0.6667, 0.1266], ["C", 0.3333, 0.0, 0.1266], ["C", 0.1667, 0.1667, 0.1266], ["C", 0.3333, 0.5, 0.1266], ["C", 0.5, 0.8333, 0.1266], ["C", 0.5, 0.3333, 0.1266], ["C", 0.6667, 0.6667, 0.1266], ["C", 0.8333, 0.0, 0.1266], ["C", 0.6667, 0.1667, 0.1266], ["C", 0.8333, 0.5, 0.1266], ["C", 0.0, 0.8333, 0.1266], ["C", 0.0, 0.3333, 0.1266], ["Si", 0.1667, 0.6667, 0.1688], ["Si", 0.3333, 0.0, 0.1688], ["Si", 0.1667, 0.1667, 0.1688], ["Si", 0.3333, 0.5, 0.1688], ["Si", 0.5, 0.8333, 0.1688], ["Si", 0.5, 0.3333, 0.1688], ["Si", 0.6667, 0.6667, 0.1688], ["Si", 0.8333, 0.0, 0.1688], ["Si", 0.6667, 0.1667, 0.1688], ["Si", 0.8333, 0.5, 0.1688], ["Si", 0.0, 0.8333, 0.1688], ["Si", 0.0, 0.3333, 0.1688], ["C", 1.0, 0.5, 0.1827], ["C", 0.1667, 0.8333, 0.1827], ["C", 0.0, 0.0, 0.1827], ["C", 0.1667, 0.3333, 0.1827], ["C", 0.3333, 0.6667, 0.1827], ["C", 0.3333, 0.1667, 0.1827], ["C", 0.5, 0.5, 0.1827], ["C", 0.6667, 0.8333, 0.1827], ["C", 0.5, 1.0, 0.1827], ["C", 0.6667, 0.3333, 0.1827], ["C", 0.8333, 0.6667, 0.1827], ["C", 0.8333, 0.1667, 0.1827], ["Si", 1.0, 0.5, 0.2251], ["Si", 0.1667, 0.8333, 0.2251], ["Si", 0.0, 0.0, 0.2251], ["Si", 0.1667, 0.3333, 0.2251], ["Si", 0.3333, 0.6667, 0.2251], ["Si", 0.3333, 0.1667, 0.2251], ["Si", 0.5, 0.5, 0.2251], ["Si", 0.6667, 0.8333, 0.2251], ["Si", 0.5, 1.0, 0.2251], ["Si", 0.6667, 0.3333, 0.2251], ["Si", 0.8333, 0.6667, 0.2251], ["Si", 0.8333, 0.1667, 0.2251], ["C", 0.1667, 0.6667, 0.2391], ["C", 0.3333, 0.0, 0.2391], ["C", 0.1667, 0.1667, 0.2391], ["C", 0.3333, 0.5, 0.2391], ["C", 0.5, 0.8333, 0.2391], ["C", 0.5, 0.3333, 0.2391], ["C", 0.6667, 0.6667, 0.2391], ["C", 0.8333, 0.0, 0.2391], ["C", 0.6667, 0.1667, 0.2391], ["C", 0.8333, 0.5, 0.2391], ["C", 0.0, 0.8333, 0.2391], ["C", 0.0, 0.3333, 0.2391], ["H", 0.1667, 0.6667, 0.2631], ["H", 0.3333, 0.0, 0.2631], ["H", 0.1667, 0.1667, 0.2631], ["H", 0.3333, 0.5, 0.2631], ["H", 0.5, 0.8333, 0.2631], ["H", 0.5, 0.3333, 0.2631], ["H", 0.6667, 0.6667, 0.2631], ["H", 0.8333, 0.0, 0.2631], ["H", 0.6667, 0.1667, 0.2631], ["H", 0.8333, 0.5, 0.2631], ["H", 0.0, 0.8333, 0.2631], ["H", 0.0, 0.3333, 0.2631], ["Al", 0.826, 0.8682, 0.6788], ["Al", 0.0102, 0.9779, 0.739], ["Al", 0.4963, 0.4913, 0.8879], ["O", 0.1494, 0.1595, 0.756], ["O", 0.1704, 0.6973, 0.7], ["O", 0.6321, 0.1547, 0.6987], ["O", 0.3942, 0.5442, 0.7003], ["O", 0.8732, 0.1682, 0.8684], ["O", 0.5668, 0.9885, 0.8608], ["O", 0.8685, 0.0144, 0.9163], ["O", 0.8608, 0.1817, 0.9639], ["O", 0.4974, 0.5234, 0.6488], ["O", 0.4232, 0.9166, 0.8084], ["Al", 0.5052, 0.8344, 0.9478], ["Al", 0.7005, 0.5349, 0.6736], ["Al", 0.1817, 0.8206, 0.9005], ["Al", 0.2523, 0.7782, 0.7945], ["O", 0.234, 0.6901, 0.9091], ["O", 0.9041, 0.2092, 0.7449], ["O", 0.3182, 0.3737, 0.8617], ["Al", 0.5059, 0.8462, 0.8336], ["O", 0.9864, 0.363, 0.6962], ["Al", 0.8334, 0.073, 0.7732], ["Mg", 0.3332, 0.3111, 0.9386], ["Al", 0.3394, 0.0047, 0.9484], ["O", 0.4947, 0.4883, 0.9648], ["O", 0.3241, 0.9901, 0.9108], ["O", 0.6287, 0.1848, 0.8141], ["Al", 0.6812, 0.7527, 0.775], ["O", 0.3949, 0.5505, 0.9112], ["O", 0.3441, 0.678, 0.6487], ["O", 0.5987, 0.7915, 0.8091], ["O", 0.8782, 0.5198, 0.8231], ["O", 0.6505, 0.3513, 0.6513], ["Al", 0.7327, 0.1936, 0.733], ["Al", 0.1439, 0.7703, 0.7353], ["Al", 0.5113, 0.2285, 0.6824], ["O", 0.1417, 0.3216, 0.6483], ["O", 0.6655, 0.5799, 0.9119], ["O", 0.3942, 0.6827, 0.8545], ["O", 0.7106, 0.1675, 0.9138], ["Al", 0.5403, 0.5465, 0.7237], ["O", 0.9989, 0.4879, 0.9624], ["O", 0.6418, 0.7991, 0.9636], ["O", 0.6572, 0.0532, 0.762], ["O", 0.6605, 0.8359, 0.6493], ["Al", 0.5701, 0.359, 0.7645], ["O", 0.9747, 0.9018, 0.7028], ["O", 0.4832, 0.8342, 0.692], ["O", 0.0154, 0.3297, 0.9199], ["O", 0.2021, 0.6204, 0.8136], ["Al", 0.6415, 0.0122, 0.6767], ["Al", 0.5327, 0.0691, 0.7848], ["O", 0.1986, 0.8579, 0.6515], ["O", 0.6828, 0.5544, 0.7491], ["O", 0.1312, 0.8421, 0.8061], ["O", 0.3462, 0.1199, 0.704], ["O", 0.6313, 0.3042, 0.861], ["O", 0.2907, 0.4165, 0.8057], ["O", 0.0109, 0.018, 0.9614], ["O", 0.8397, 0.9182, 0.7583], ["O", 0.3408, 0.1901, 0.6513], ["Al", 0.0073, 0.5311, 0.6846], ["O", 0.8214, 0.6782, 0.649], ["O", 0.4886, 0.9812, 0.9641], ["O", 0.411, 0.3579, 0.7497], ["O", 0.8078, 0.6631, 0.9629], ["O", 0.7861, 0.7259, 0.8033], ["Mg", 0.9317, 0.6787, 0.7946], ["Al", 0.3912, 0.6977, 0.8936], ["Al", 0.2581, 0.3518, 0.7689], ["Mg", 0.1797, 0.5216, 0.937], ["O", 0.1531, 0.1481, 0.913], ["O", 0.3485, 0.6782, 0.9639], ["Al", 0.1683, 0.948, 0.8399], ["Mg", 0.3522, 0.655, 0.7337], ["Mg", 0.4496, 0.416, 0.8273], ["O", 0.0161, 0.8107, 0.9138], ["O", 0.5862, 0.4008, 0.8025], ["O", 0.1898, 0.8531, 0.9643], ["O", 0.4387, 0.3078, 0.9022], ["O", 0.5897, 0.5749, 0.8536], ["O", 0.1979, 0.4457, 0.7468], ["O", 0.1404, 0.8008, 0.8626], ["O", 0.1132, 0.2112, 0.6989], ["O", 0.4974, 0.9974, 0.6501], ["O", 0.2839, 0.7734, 0.7563], ["Al", 0.3218, 0.8086, 0.671], ["O", 0.7251, 0.3438, 0.7485], ["Al", 0.5062, 0.6815, 0.6727], ["Mg", 0.1604, 0.0226, 0.6773], ["O", 0.6725, 0.6869, 0.6929], ["Al", 0.5246, 0.1223, 0.8487], ["Al", 0.9201, 0.062, 0.8447], ["O", 0.3495, 0.1617, 0.9645], ["Al", 0.7202, 0.0247, 0.8921], ["O", 0.8511, 0.5385, 0.6968], ["Al", 0.2447, 0.5031, 0.836], ["Al", 0.2656, 0.1965, 0.8773], ["Al", 0.842, 0.3168, 0.9393], ["Al", 0.6986, 0.74, 0.8356], ["O", 0.0105, 0.5262, 0.6471], ["O", 0.7725, 0.8941, 0.8585], ["O", 0.697, 0.3323, 0.9606], ["O", 0.9795, 0.6464, 0.753], ["Al", 0.8195, 0.5261, 0.7351], ["O", 0.5532, 0.4051, 0.6975], ["O", 0.8063, 0.0234, 0.6911], ["Mg", 0.8635, 0.612, 0.9217], ["O", 0.8238, 0.1696, 0.648], ["Mg", 0.6299, 0.3027, 0.904], ["Mg", 0.0608, 0.6092, 0.8436], ["Al", 0.3035, 0.1308, 0.742], ["Al", 0.067, 0.3114, 0.7246], ["Al", 0.7063, 0.3741, 0.8253], ["O", 0.171, 0.3248, 0.9627], ["O", 0.0886, 0.0553, 0.8531], ["Al", 0.9495, 0.3429, 0.8842], ["O", 0.0926, 0.4578, 0.8606], ["O", 0.4498, 0.1517, 0.7653], ["Al", 0.9741, 0.1953, 0.6719], ["O", 0.3439, 0.0999, 0.8505], ["O", 0.9031, 0.1021, 0.8082], ["O", 0.985, 0.0056, 0.6504], ["O", 0.5316, 0.6725, 0.7508], ["O", 0.1574, 0.9392, 0.7433], ["Al", 0.0021, 0.1768, 0.9392], ["Mg", 0.3121, 0.3604, 0.6756], ["Al", 0.0039, 0.9644, 0.9205], ["O", 0.5482, 0.8504, 0.9102], ["O", 0.862, 0.4388, 0.9057], ["Al", 0.6398, 0.6361, 0.9465]]}, "structure_after_r2scan": {"lattice_angstrom": [[9.228, 5.328, 0.0], [-9.228, 5.328, 0.0], [0.0, 0.0, 44.752]], "sites_fractional": [["Si", 0.9998, 0.5049, 0.6119], ["Si", 0.1709, 0.8383, 0.6141], ["Si", 0.9955, 0.0015, 0.613], ["Si", 0.1588, 0.332, 0.612], ["Si", 0.3316, 0.6668, 0.6114], ["Si", 0.334, 0.1732, 0.6136], ["Si", 0.4981, 0.5052, 0.6119], ["Si", 0.6649, 0.8351, 0.6117], ["Si", 0.4987, 0.0018, 0.6125], ["Si", 0.6631, 0.3379, 0.6139], ["Si", 0.8312, 0.6695, 0.6127], ["Si", 0.8297, 0.1701, 0.6116], ["C", 0.1677, 0.6713, 0.5984], ["C", 0.3339, 0.005, 0.5992], ["C", 0.1643, 0.1667, 0.599], ["C", 0.3288, 0.4991, 0.5984], ["C", 0.4987, 0.835, 0.5982], ["C", 0.4986, 0.3377, 0.5988], ["C", 0.6656, 0.6696, 0.5978], ["C", 0.8309, 0.002, 0.5983], ["C", 0.6631, 0.1701, 0.5992], ["C", 0.8305, 0.5018, 0.599], ["C", 0.001, 0.8358, 0.6001], ["C", 0.9963, 0.3358, 0.5978], ["Si", 0.1672, 0.6682, 0.5563], ["Si", 0.3334, 0.0012, 0.5567], ["Si", 0.1664, 0.1664, 0.5566], ["Si", 0.3324, 0.4998, 0.5562], ["Si", 0.4999, 0.8339, 0.5561], ["Si", 0.4998, 0.3341, 0.5565], ["Si", 0.6665, 0.6672, 0.556], ["Si", 0.833, 0.0002, 0.5562], ["Si", 0.6658, 0.1678, 0.5565], ["Si", 0.8322, 0.5, 0.5566], ["Si", 0.0008, 0.834, 0.5569], ["Si", 0.9994, 0.3339, 0.556], ["C", 0.1667, 0.5, 0.5422], ["C", 0.3333, 0.8333, 0.5422], ["C", 0.1667, 1.0, 0.5422], ["C", 0.3333, 0.3333, 0.5422], ["C", 0.5, 0.6667, 0.5422], ["C", 0.5, 0.1667, 0.5422], ["C", 0.6667, 0.5, 0.5422], ["C", 0.8333, 0.8333, 0.5422], ["C", 0.6667, 1.0, 0.5422], ["C", 0.8333, 0.3333, 0.5422], ["C", 0.0, 0.6667, 0.5422], ["C", 0.0, 0.1667, 0.5422], ["Si", 0.1667, 0.5, 0.4998], ["Si", 0.3333, 0.8333, 0.4998], ["Si", 0.1667, 1.0, 0.4998], ["Si", 0.3333, 0.3333, 0.4998], ["Si", 0.5, 0.6667, 0.4998], ["Si", 0.5, 0.1667, 0.4998], ["Si", 0.6667, 0.5, 0.4998], ["Si", 0.8333, 0.8333, 0.4998], ["Si", 0.6667, 1.0, 0.4998], ["Si", 0.8333, 0.3333, 0.4998], ["Si", 0.0, 0.6667, 0.4998], ["Si", 0.0, 0.1667, 0.4998], ["C", 0.1667, 0.6667, 0.4857], ["C", 0.3333, 0.0, 0.4857], ["C", 0.1667, 0.1667, 0.4857], ["C", 0.3333, 0.5, 0.4857], ["C", 0.5, 0.8333, 0.4857], ["C", 0.5, 0.3333, 0.4857], ["C", 0.6667, 0.6667, 0.4857], ["C", 0.8333, 0.0, 0.4857], ["C", 0.6667, 0.1667, 0.4857], ["C", 0.8333, 0.5, 0.4857], ["C", 0.0, 0.8333, 0.4857], ["C", 0.0, 0.3333, 0.4857], ["Si", 0.1667, 0.6667, 0.4436], ["Si", 0.3333, 0.0, 0.4436], ["Si", 0.1667, 0.1667, 0.4436], ["Si", 0.3333, 0.5, 0.4436], ["Si", 0.5, 0.8333, 0.4436], ["Si", 0.5, 0.3333, 0.4436], ["Si", 0.6667, 0.6667, 0.4436], ["Si", 0.8333, 0.0, 0.4436], ["Si", 0.6667, 0.1667, 0.4436], ["Si", 0.8333, 0.5, 0.4436], ["Si", 0.0, 0.8333, 0.4436], ["Si", 0.0, 0.3333, 0.4436], ["C", 1.0, 0.5, 0.4296], ["C", 0.1667, 0.8333, 0.4296], ["C", 0.0, 0.0, 0.4296], ["C", 0.1667, 0.3333, 0.4296], ["C", 0.3333, 0.6667, 0.4296], ["C", 0.3333, 0.1667, 0.4296], ["C", 0.5, 0.5, 0.4296], ["C", 0.6667, 0.8333, 0.4296], ["C", 0.5, 1.0, 0.4296], ["C", 0.6667, 0.3333, 0.4296], ["C", 0.8333, 0.6667, 0.4296], ["C", 0.8333, 0.1667, 0.4296], ["Si", 1.0, 0.5, 0.3873], ["Si", 0.1667, 0.8333, 0.3873], ["Si", 0.0, 0.0, 0.3873], ["Si", 0.1667, 0.3333, 0.3873], ["Si", 0.3333, 0.6667, 0.3873], ["Si", 0.3333, 0.1667, 0.3873], ["Si", 0.5, 0.5, 0.3873], ["Si", 0.6667, 0.8333, 0.3873], ["Si", 0.5, 1.0, 0.3873], ["Si", 0.6667, 0.3333, 0.3873], ["Si", 0.8333, 0.6667, 0.3873], ["Si", 0.8333, 0.1667, 0.3873], ["C", 0.1667, 0.6667, 0.3732], ["C", 0.3333, 0.0, 0.3732], ["C", 0.1667, 0.1667, 0.3732], ["C", 0.3333, 0.5, 0.3732], ["C", 0.5, 0.8333, 0.3732], ["C", 0.5, 0.3333, 0.3732], ["C", 0.6667, 0.6667, 0.3732], ["C", 0.8333, 0.0, 0.3732], ["C", 0.6667, 0.1667, 0.3732], ["C", 0.8333, 0.5, 0.3732], ["C", 0.0, 0.8333, 0.3732], ["C", 0.0, 0.3333, 0.3732], ["H", 0.1667, 0.6667, 0.3493], ["H", 0.3333, 0.0, 0.3493], ["H", 0.1667, 0.1667, 0.3493], ["H", 0.3333, 0.5, 0.3493], ["H", 0.5, 0.8333, 0.3493], ["H", 0.5, 0.3333, 0.3493], ["H", 0.6667, 0.6667, 0.3493], ["H", 0.8333, 0.0, 0.3493], ["H", 0.6667, 0.1667, 0.3493], ["H", 0.8333, 0.5, 0.3493], ["H", 0.0, 0.8333, 0.3493], ["H", 0.0, 0.3333, 0.3493], ["Si", 0.9994, 0.4952, 0.9986], ["Si", 0.168, 0.8305, 0.9997], ["Si", 0.0028, 0.9974, 0.9979], ["Si", 0.1667, 0.3283, 0.9996], ["Si", 0.333, 0.6633, 0.0003], ["Si", 0.3367, 0.1632, 0.0009], ["Si", 0.4968, 0.4919, 0.0011], ["Si", 0.6653, 0.8247, 0.001], ["Si", 0.5006, 0.996, 0.0015], ["Si", 0.6725, 0.3307, 0.9968], ["Si", 0.8306, 0.6618, 0.9991], ["Si", 0.8374, 0.1643, 0.0], ["C", 0.1658, 0.6626, 0.0133], ["C", 0.3348, 0.9968, 0.0149], ["C", 0.1681, 0.1628, 0.0135], ["C", 0.3317, 0.4958, 0.0139], ["C", 0.5011, 0.8298, 0.0144], ["C", 0.5039, 0.3292, 0.0135], ["C", 0.6649, 0.6605, 0.0145], ["C", 0.8337, 0.9945, 0.0126], ["C", 0.6686, 0.1634, 0.013], ["C", 0.8341, 0.4975, 0.0129], ["C", 0.999, 0.8296, 0.0124], ["C", 0.0018, 0.3307, 0.0142], ["Si", 0.1661, 0.6657, 0.0558], ["Si", 0.3337, 0.9998, 0.0566], ["Si", 0.1667, 0.166, 0.0559], ["Si", 0.3325, 0.4992, 0.0561], ["Si", 0.5004, 0.833, 0.0566], ["Si", 0.5017, 0.3329, 0.0559], ["Si", 0.6666, 0.6657, 0.0564], ["Si", 0.8338, 0.9993, 0.0557], ["Si", 0.6673, 0.1671, 0.0557], ["Si", 0.8334, 0.4997, 0.0554], ["Si", 0.9998, 0.833, 0.0554], ["Si", 0.0008, 0.3336, 0.056], ["C", 0.1667, 0.5, 0.0702], ["C", 0.3333, 0.8333, 0.0702], ["C", 0.1667, 1.0, 0.0702], ["C", 0.3333, 0.3333, 0.0702], ["C", 0.5, 0.6667, 0.0702], ["C", 0.5, 0.1667, 0.0702], ["C", 0.6667, 0.5, 0.0702], ["C", 0.8333, 0.8333, 0.0702], ["C", 0.6667, 1.0, 0.0702], ["C", 0.8333, 0.3333, 0.0702], ["C", 0.0, 0.6667, 0.0702], ["C", 0.0, 0.1667, 0.0702], ["Si", 0.1667, 0.5, 0.1125], ["Si", 0.3333, 0.8333, 0.1125], ["Si", 0.1667, 1.0, 0.1125], ["Si", 0.3333, 0.3333, 0.1125], ["Si", 0.5, 0.6667, 0.1125], ["Si", 0.5, 0.1667, 0.1125], ["Si", 0.6667, 0.5, 0.1125], ["Si", 0.8333, 0.8333, 0.1125], ["Si", 0.6667, 1.0, 0.1125], ["Si", 0.8333, 0.3333, 0.1125], ["Si", 0.0, 0.6667, 0.1125], ["Si", 0.0, 0.1667, 0.1125], ["C", 0.1667, 0.6667, 0.1266], ["C", 0.3333, 0.0, 0.1266], ["C", 0.1667, 0.1667, 0.1266], ["C", 0.3333, 0.5, 0.1266], ["C", 0.5, 0.8333, 0.1266], ["C", 0.5, 0.3333, 0.1266], ["C", 0.6667, 0.6667, 0.1266], ["C", 0.8333, 0.0, 0.1266], ["C", 0.6667, 0.1667, 0.1266], ["C", 0.8333, 0.5, 0.1266], ["C", 0.0, 0.8333, 0.1266], ["C", 0.0, 0.3333, 0.1266], ["Si", 0.1667, 0.6667, 0.1688], ["Si", 0.3333, 0.0, 0.1688], ["Si", 0.1667, 0.1667, 0.1688], ["Si", 0.3333, 0.5, 0.1688], ["Si", 0.5, 0.8333, 0.1688], ["Si", 0.5, 0.3333, 0.1688], ["Si", 0.6667, 0.6667, 0.1688], ["Si", 0.8333, 0.0, 0.1688], ["Si", 0.6667, 0.1667, 0.1688], ["Si", 0.8333, 0.5, 0.1688], ["Si", 0.0, 0.8333, 0.1688], ["Si", 0.0, 0.3333, 0.1688], ["C", 1.0, 0.5, 0.1827], ["C", 0.1667, 0.8333, 0.1827], ["C", 0.0, 0.0, 0.1827], ["C", 0.1667, 0.3333, 0.1827], ["C", 0.3333, 0.6667, 0.1827], ["C", 0.3333, 0.1667, 0.1827], ["C", 0.5, 0.5, 0.1827], ["C", 0.6667, 0.8333, 0.1827], ["C", 0.5, 1.0, 0.1827], ["C", 0.6667, 0.3333, 0.1827], ["C", 0.8333, 0.6667, 0.1827], ["C", 0.8333, 0.1667, 0.1827], ["Si", 1.0, 0.5, 0.2251], ["Si", 0.1667, 0.8333, 0.2251], ["Si", 0.0, 0.0, 0.2251], ["Si", 0.1667, 0.3333, 0.2251], ["Si", 0.3333, 0.6667, 0.2251], ["Si", 0.3333, 0.1667, 0.2251], ["Si", 0.5, 0.5, 0.2251], ["Si", 0.6667, 0.8333, 0.2251], ["Si", 0.5, 1.0, 0.2251], ["Si", 0.6667, 0.3333, 0.2251], ["Si", 0.8333, 0.6667, 0.2251], ["Si", 0.8333, 0.1667, 0.2251], ["C", 0.1667, 0.6667, 0.2391], ["C", 0.3333, 0.0, 0.2391], ["C", 0.1667, 0.1667, 0.2391], ["C", 0.3333, 0.5, 0.2391], ["C", 0.5, 0.8333, 0.2391], ["C", 0.5, 0.3333, 0.2391], ["C", 0.6667, 0.6667, 0.2391], ["C", 0.8333, 0.0, 0.2391], ["C", 0.6667, 0.1667, 0.2391], ["C", 0.8333, 0.5, 0.2391], ["C", 0.0, 0.8333, 0.2391], ["C", 0.0, 0.3333, 0.2391], ["H", 0.1667, 0.6667, 0.2631], ["H", 0.3333, 0.0, 0.2631], ["H", 0.1667, 0.1667, 0.2631], ["H", 0.3333, 0.5, 0.2631], ["H", 0.5, 0.8333, 0.2631], ["H", 0.5, 0.3333, 0.2631], ["H", 0.6667, 0.6667, 0.2631], ["H", 0.8333, 0.0, 0.2631], ["H", 0.6667, 0.1667, 0.2631], ["H", 0.8333, 0.5, 0.2631], ["H", 0.0, 0.8333, 0.2631], ["H", 0.0, 0.3333, 0.2631], ["Al", 0.8248, 0.8628, 0.6789], ["Al", 0.0089, 0.9699, 0.7391], ["Al", 0.492, 0.4841, 0.8876], ["O", 0.1484, 0.1519, 0.7558], ["O", 0.1689, 0.6913, 0.6997], ["O", 0.631, 0.1494, 0.6987], ["O", 0.3937, 0.5389, 0.7002], ["O", 0.8695, 0.1604, 0.8683], ["O", 0.5646, 0.98, 0.8605], ["O", 0.8651, 0.0083, 0.9163], ["O", 0.8576, 0.1766, 0.9637], ["O", 0.4972, 0.5196, 0.6487], ["O", 0.4209, 0.9074, 0.8082], ["Al", 0.5008, 0.8291, 0.9474], ["Al", 0.6993, 0.5297, 0.6736], ["Al", 0.1777, 0.8146, 0.9003], ["Al", 0.2498, 0.7693, 0.7944], ["O", 0.2291, 0.6833, 0.9087], ["O", 0.9025, 0.2012, 0.7447], ["O", 0.3151, 0.3655, 0.8614], ["Al", 0.5026, 0.8369, 0.8336], ["O", 0.9867, 0.3573, 0.696], ["Al", 0.8325, 0.0659, 0.7733], ["Mg", 0.33, 0.3066, 0.9383], ["Al", 0.336, 0.0002, 0.9479], ["O", 0.4922, 0.4847, 0.9644], ["O", 0.3204, 0.984, 0.9104], ["O", 0.6272, 0.176, 0.8139], ["Al", 0.6802, 0.7455, 0.7752], ["O", 0.3903, 0.5434, 0.9109], ["O", 0.3435, 0.6739, 0.6486], ["O", 0.5964, 0.7832, 0.8092], ["O", 0.877, 0.5112, 0.8228], ["O", 0.6489, 0.3471, 0.6511], ["Al", 0.7309, 0.1853, 0.733], ["Al", 0.1425, 0.7627, 0.7353], ["Al", 0.5105, 0.2237, 0.6823], ["O", 0.1405, 0.3166, 0.6482], ["O", 0.6609, 0.5741, 0.9117], ["O", 0.3897, 0.6735, 0.8543], ["O", 0.707, 0.1604, 0.9136], ["Al", 0.5392, 0.5404, 0.7238], ["O", 0.9951, 0.4826, 0.9621], ["O", 0.6379, 0.7949, 0.9633], ["O", 0.6558, 0.045, 0.762], ["O", 0.6597, 0.8315, 0.6492], ["Al", 0.5682, 0.3505, 0.7645], ["O", 0.9734, 0.8956, 0.7027], ["O", 0.4824, 0.8293, 0.6919], ["O", 0.0108, 0.3232, 0.9195], ["O", 0.1988, 0.6111, 0.8134], ["Al", 0.6406, 0.0074, 0.6766], ["Al", 0.5306, 0.06, 0.7847], ["O", 0.1988, 0.8531, 0.6512], ["O", 0.6811, 0.5459, 0.749], ["O", 0.1293, 0.8339, 0.806], ["O", 0.3456, 0.1142, 0.7038], ["O", 0.6296, 0.2955, 0.8608], ["O", 0.2891, 0.4089, 0.8055], ["O", 0.0085, 0.0139, 0.9612], ["O", 0.8384, 0.9108, 0.7584], ["O", 0.3398, 0.1854, 0.6509], ["Al", 0.0056, 0.5247, 0.6846], ["O", 0.8195, 0.6732, 0.649], ["O", 0.485, 0.9766, 0.9637], ["O", 0.4099, 0.3505, 0.7494], ["O", 0.8042, 0.6585, 0.9626], ["O", 0.7846, 0.7175, 0.8034], ["Mg", 0.9298, 0.6702, 0.7945], ["Al", 0.3861, 0.6901, 0.8933], ["Al", 0.2572, 0.3442, 0.7688], ["Mg", 0.1753, 0.5151, 0.9368], ["O", 0.15, 0.1423, 0.9127], ["O", 0.3443, 0.6738, 0.9635], ["Al", 0.1664, 0.9409, 0.8395], ["Mg", 0.3517, 0.6476, 0.7341], ["Mg", 0.4481, 0.4083, 0.8271], ["O", 0.0119, 0.805, 0.9134], ["O", 0.5845, 0.3918, 0.8024], ["O", 0.1868, 0.8495, 0.964], ["O", 0.4355, 0.3011, 0.902], ["O", 0.588, 0.5673, 0.8535], ["O", 0.197, 0.438, 0.7466], ["O", 0.1366, 0.7935, 0.8624], ["O", 0.1126, 0.2055, 0.6985], ["O", 0.4971, 0.9931, 0.6499], ["O", 0.2816, 0.7649, 0.7563], ["Al", 0.3216, 0.8042, 0.6709], ["O", 0.7229, 0.3354, 0.7483], ["Al", 0.5054, 0.6768, 0.6727], ["Mg", 0.1592, 0.0175, 0.6771], ["O", 0.6709, 0.6813, 0.6929], ["Al", 0.5226, 0.1138, 0.8484], ["Al", 0.9183, 0.0548, 0.8449], ["O", 0.3474, 0.1577, 0.964], ["Al", 0.7168, 0.0172, 0.892], ["O", 0.8492, 0.5316, 0.6967], ["Al", 0.2407, 0.4937, 0.8359], ["Al", 0.263, 0.1889, 0.8769], ["Al", 0.8376, 0.3106, 0.939], ["Al", 0.6977, 0.7326, 0.8356], ["O", 0.0094, 0.5216, 0.6471], ["O", 0.7717, 0.8863, 0.8586], ["O", 0.6941, 0.3279, 0.9605], ["O", 0.9779, 0.6382, 0.7528], ["Al", 0.8177, 0.5178, 0.7351], ["O", 0.5516, 0.4, 0.6973], ["O", 0.8052, 0.0181, 0.6909], ["Mg", 0.8591, 0.6062, 0.9214], ["O", 0.823, 0.1654, 0.648], ["Mg", 0.6262, 0.2948, 0.9037], ["Mg", 0.0586, 0.6013, 0.8434], ["Al", 0.3025, 0.1233, 0.7419], ["Al", 0.0655, 0.3038, 0.7245], ["Al", 0.7052, 0.3653, 0.8251], ["O", 0.1677, 0.3204, 0.9624], ["O", 0.0868, 0.048, 0.8529], ["Al", 0.9444, 0.3352, 0.8838], ["O", 0.0881, 0.4484, 0.8604], ["O", 0.4483, 0.1431, 0.7652], ["Al", 0.9731, 0.1896, 0.6717], ["O", 0.3422, 0.0923, 0.8503], ["O", 0.9019, 0.0948, 0.8083], ["O", 0.9834, 0.0007, 0.6502], ["O", 0.5308, 0.6655, 0.751], ["O", 0.1564, 0.9316, 0.743], ["Al", 0.9989, 0.1712, 0.9389], ["Mg", 0.3112, 0.3551, 0.6753], ["Al", 0.0007, 0.959, 0.9204], ["O", 0.543, 0.8433, 0.9098], ["O", 0.8583, 0.4328, 0.9054], ["Al", 0.6368, 0.6323, 0.9461]]}, "definitions": "The barrier for holes is the channel's valence edge less the insulator's, and that for electrons is the insulator's conduction edge less the channel's. By our own rule, the glass's valence edge passes over one filled level for every 20 anions, which in oxides usually puts it 0.2 to 0.7 eV under the highest, and with nitrogen can put it further. Its conduction edge passes over up to as many empty levels that are spread over fewer than ten atoms.", "run_times": ["r²SCAN and HSE06 on the channel's crystal (8 atoms): 8 s on 16 vCPUs (Intel Xeon).", "melt, quench and vibrations of the glass with PET-MAD, 6 runs (120 atoms): 1,024 to 1,135 s each on 4 vCPUs (Intel Xeon).", "r²SCAN relaxation of the glass in the DFT code, 6 runs (120 atoms): 125 to 513 s each on 16 vCPUs (AMD EPYC, Intel Xeon).", "levels of the glass in the DFT code, once with HSE06 and twice with dielectric-dependent PBE0, 6 runs (120 atoms): 179 to 343 s each on 16 vCPUs (AMD EPYC, Intel Xeon).", "melt and quench of the insulator on the channel with PET-MAD, 10 runs (300 atoms): 950 to 1,777 s each on 16 vCPUs (AMD EPYC, Intel Xeon).", "r²SCAN relaxation of the stack in the DFT code, 10 runs (396 atoms): 153 to 339 s each on 16 vCPUs (Intel Xeon)."]}